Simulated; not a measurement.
{"formula": "TbHoNCl3", "space_group": "C2/m", "property": "band gap", "method": {"name": "HSE06, without phonons or spin–orbit coupling", "program": "our DFT code", "known_error": "In our tests on six semiconductors with 4f electrons in the core, HSE06's gap was narrower than the measured one, mostly an edge of absorption, by 0.35 eV on average and by up to 0.6."}, "notes": ["Real 4f levels can lie within the gap, and absorb light below it.", "Coordinates of k are in the reciprocal axes of the conventional cell.", "The remaining notes are on the crystal's structure and ground state.", "Tb and Ho are calculated as trivalent, with their 4f electrons held in the core, so those moments and levels are left out. Their PAW files are pslibrary's, regenerated with an added f projector that was set by agreement with VASP."], "caution": "The crystal's structure or ground state is in some doubt; see the notes after the results.", "values": {"band_gap_eV": 3.04, "gap_type": "indirect", "valence_top_at": "zone-boundary point k = (0.5, 0.5, 0)", "conduction_bottom_at": "zone-boundary point k = (1, 0, 0)", "least_direct_gap_eV": 3.8, "least_direct_gap_at": "zone-boundary point k = (1, 0, 0)"}, "structure": {"cell": {"a": 15.348, "b": 3.811, "c": 10.32, "beta": 118.89}, "sites": [["Tb", "4i", 0.1367, 0, 0.294], ["Ho", "4i", 0.411, 0, 0.0485], ["N", "4i", 0.4247, 0, 0.844], ["Cl", "4i", 0.0545, 0, 0.7443], ["Cl", "4i", 0.2272, 0, 0.113], ["Cl", "4i", 0.3397, 0, 0.4836]], "relaxed_in": "r²SCAN+rVV10", "starting_structure": "a calculated one from the Open Quantum Materials Database"}, "ground_state": {"method": "r²SCAN+rVV10", "program": "our DFT code", "energy_above_hull_meV_per_atom": 4, "band_gap_eV": 2.29, "magnetic_order_without_4f_moments": "none"}, "notes_on_the_results": {"notes": ["The remaining notes are on the crystal's structure and ground state.", "The crystal's strongest bonds, judged by their lengths, formed layers before its relaxation, and now form a three-dimensional network."]}, "run_times": {"this_property": ["Our DFT code, HSE06 single point with band energies (12 atoms, 36 k-points, bands at 3 k-points): 86 s on 16 vCPUs (Intel Xeon)."]}}